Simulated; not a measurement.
{"formula": "Zr2Pd2CuAgIn2", "space_group": "P-4m2", "property": "optical response and colour of a metal", "method": {"name": "r²SCAN", "program": "dft", "known_error": "In our tests on 21 metals, its reflectance near 633 nm missed the measured one by 4 percentage points in the median, but by 19 to 28 in copper, TiN and AuAl₂, and in an earlier test by 38 in VN."}, "notes": ["The spectrum is that of independent particles, without local fields or spin–orbit coupling. The free electrons' damping isn't calculated, but taken as 0.1 eV. The transitions between bands are smeared by 0.1 eV, and their lifetimes, which would smooth peaks and dips, are left out.", "A reflectance is a flat surface's at normal incidence, and the colour is that of its mirror reflection in daylight. They and ε are means over polarisations. The film is free-standing and has that mean ε, and the sunlight is AM1.5G. The sphere is far smaller than the wavelength, and a value for a range is a mean over photon energy. The dip is the lowest clear local minimum from 390 to 750 nm, and its place is only rough.", "The lowest plasmon is taken as the first energy at which ε₁ rises through zero with an ε₂ under 2, or under 5 if that zero is sharp. The strongest peak of energy loss can lie far higher. Over 8 eV ε₁ often grazes zero, so the plasmon can be many eV wide, and another zero could have counted. Its energy hasn't been tested against measurement."], "values": {"unscreened_plasma_energy_of_free_electrons_eV": 3.65, "least_unscreened_plasma_energy_over_polarisations_eV": 3.53, "polarisation_of_plasmon_and_onset": "none, as they are those of the mean ε", "lowest_plasmon_eV": 12.89, "interband_onset_eV": null, "reflectance_percent": {"450 nm": 38, "550 nm": 39, "633 nm": 47, "650 nm": 49}, "permittivity_at_633_nm": {"ε1": 0.2, "ε2": 13}, "dip_in_reflectance": {"wavelength_nm": 430, "reflectance_percent": 37}, "interband_ε2": {"0.5 eV": 20, "0.75 eV": 27, "1 eV": 31, "1.25 eV": 27, "1.5 eV": 23, "2 eV": 13, "3 eV": 11, "5 eV": 12}, "colour_CIELAB": {"L*": 70, "a*": 3, "b*": 3, "C*": 4}, "sunlight_absorbed_by_an_opaque_piece_percent": 50, "daylight_through_a_10_nm_film_percent": 36, "width_of_hyperbolic_range_eV": 0.0, "absorption_of_a_small_sphere_in_water_um2_per_um3": {"400 to 700 nm": 15, "700 to 1350 nm": 5.7}, "mean_interband_ε2_from_800_to_2500_nm": 27}, "structure": {"cell": {"a": 4.628, "c": 6.647}, "sites": [["Zr", "2g", 0, 0.5, 0.2388], ["Pd", "1a", 0, 0, 0], ["Pd", "1c", 0.5, 0.5, 0.5], ["Cu", "1b", 0.5, 0.5, 0], ["Ag", "1d", 0, 0, 0.5], ["In", "2g", 0, 0.5, 0.7558]], "relaxed_in": "r²SCAN", "starting_structure": "a calculated one from the Open Quantum Materials Database"}, "ground_state": {"method": "r²SCAN", "program": "dft", "energy_above_hull_meV_per_atom": 19, "magnetic_order": "none"}, "notes_on_the_results": {"notes": ["The free electrons' plasma energy is 3.65 eV (3.7 across c and 3.5 along c). The mean ε₁ first rises through zero at 0.62 eV, but with an ε₂ of 32 that is too damped to count as a plasmon. The lowest zero that is sharp, or has little loss, is the plasmon at 12.89 eV.", "Up to 8 eV, the mean ε₂ of the transitions between bands has local peaks of 31 at 1.0 eV and 16 at 3.5 eV. It is already over 1 at 0.3 eV, the lowest energy that is looked at, so no onset is given. A clear window, in which it stays under 1 just above the plasmon, is looked for only where the plasmon lies under 5 eV.", "Between 0.5 and 5 eV, a small sphere of it in water absorbs with its most prominent peak at 2.68 eV, where its cross-section for each volume is 17 μm² per μm³ and ε is 3.7 + 11i for the polarisation that absorbs most. By 5 eV that cross-section has risen further, to 44. The sphere's plasmon needs ε₁ near −3.5 and a small ε₂.", "From 1.49 eV to 1.67 eV, ε₁ is negative for one polarisation and positive for another. But to count as hyperbolic it has to be larger in size than ε₂ in both, and no such range is 0.05 eV wide. Within that stretch it comes nearest at 1.62 eV, where ε is −0.42 + 20i across c and 0.45 + 22i along c."]}, "run_times": {"this_property": ["r²SCAN single point with independent-particle optics (8 atoms, 400 k-points, 100-point k-mesh for the optics, 127 bands, k·p interpolation between the k-points): 76 s on 4 vCPUs (AMD EPYC)."]}}